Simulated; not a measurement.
{"formula": "AuI", "space_group": "P4_2/ncm", "property": "relaxed structure and ground state", "method": {"name": "OFR2", "program": "VASP 6.6.1", "in_general": "The crystal is relaxed with density functional theory in VASP, a plane-wave PAW code, using OFR2, a meta-GGA functional that takes the density's Laplacian in place of the orbitals' kinetic energy, with spin. DFT starts from a learned potential's guess (PET-MAD or PET-OMat) where that lies near the starting structure, and from the starting structure too where the guess goes far. A few collinear magnetic orders are tried wherever a moment survives, and the relaxation keeps the starting symmetry unless such an order lowers it. All this is at 0 K, for perfectly ordered crystals, without zero-point energy, spin–orbit coupling, a Hubbard U or long-range dispersion forces. VASP gives the energies, forces and stresses, and our own optimiser moves the atoms and the cell, with the stress corrected for the finite cutoff. In our tests 14 of 17 magnets with up to four atoms gave a result, for 4 to 38 core-hours each, and most larger ones hadn't after three hours on 16 CPUs. Its stress missed its energy's slope by enough to move the volumes of elemental H, Mn and Fe by 4 to 5%, and its forces on Zr were noisy by up to 0.08 eV/Å. Two elements that it doesn't take here converged in it to energies that seem too low by over 0.1 eV per atom, and a compound could do the same.", "caveats": ["Spin–orbit coupling, which is left out, may narrow this gap. In our tests on 207 iodides, pooled over methods from PBE and r²SCAN to hybrids and G₀W₀, it took 0.2 eV off the gap in the median, and up to 0.5.", "In our tests this functional took one or more elements, which it isn't run on, to energies that seem too low by over 0.1 eV per atom. A compound could do the same."]}, "values": {"volume_Å3_per_atom": 32.01, "density_g_per_cm3": 8.4, "formation_energy_eV_per_atom": -0.034, "band_gap_eV": 1.45, "least_direct_gap_eV": 1.81, "magnetic_order": "none"}, "structure": {"origin_choice": 2, "cell": {"a": 4.24, "c": 14.244}, "sites": [["Au", "4c", 0, 0, 0.5], ["I", "4e", 0.25, 0.25, 0.1512]], "relaxed_in": "OFR2", "starting_structure": "a measured one from the Crystallography Open Database", "before_relaxation": {"space_group": "P4_2/ncm", "origin_choice": 2, "cell": {"a": 4.35, "c": 13.73}, "sites": [["Au", "4c", 0, 0, 0.5], ["I", "4e", 0.25, 0.25, 0.153]]}}, "measured": ["Measured at an unlisted temperature: a = 4.350 Å and c = 13.730 Å (Wyckoff, Crystal Structures, volume 1, 1963; COD 9008986). The relaxed volume is 1.4% smaller. In the measured cell, the relaxed fractional coordinates put every atom within 0.03 Å of its measured place."], "notes_on_the_results": {"notes": ["Relaxed AuI: space group P4_2/ncm, 8 atoms in the primitive cell, 32.01 Å³ per atom, 8.40 g/cm³", "Neighbours: Au has 2 I at 2.62 Å (180° apart) and 4 Au at 3.00 Å. I has 2 Au at 2.62 Å (70° apart).", "The strongest bonds, judged by their lengths, form layers, and the shortest contact between those is I–I at 4.11 Å.", "Formation energy: −0.034 eV per atom, from fcc Au (space group Fm-3m) and solid I₂ (space group Cmce).", "Magnetism: no moments survive from a start with parallel spins.", "Band gap (OFR2): 1.45 eV, indirect, from Γ to a point near k = (0.45, 0, 0). The least direct gap is 1.81 eV, at Γ. Spin–orbit coupling, which is left out, may narrow this gap. In our tests on 207 iodides, pooled over methods from PBE and r²SCAN to hybrids and G₀W₀, it took 0.2 eV off the gap in the median, and up to 0.5. Here k is in the reciprocal axes of the conventional cell."]}, "run_times": {"this_calculation": ["VASP, OFR2 single point (8 atoms, 18 k-points, spin-polarised, light settings): 3.5 min on 4 vCPUs (AMD EPYC).", "The learned potential PET-OMat, finite-difference Hessian to precondition DFT's relaxation, 2 runs (8 atoms): 8 to 11 s each on 4 vCPUs.", "VASP, OFR2 relaxation (8 atoms, 18 k-points, 5 steps): 5.6 min on 4 vCPUs (Intel Xeon).", "VASP, OFR2 relaxation (8 atoms, 100 k-points, 3 steps): 4.8 min on 16 vCPUs (AMD EPYC).", "VASP, OFR2 single point with band energies (8 atoms, 32 k-points, bands at 79 k-points): 8.4 min on 4 vCPUs (AMD EPYC).", "Together these used 2.5 vCPU-hours."]}}